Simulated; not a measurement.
{"formula": "La4Co3O10", "space_group": "Fmm2", "property": "magnetic moments under pressure", "method": {"name": "r²SCAN+U (U = 2.3 eV on Co), from cells of slightly less and more volume with the shape and atoms relaxed, at 0 K", "program": "dft", "known_error": "In our tests of r²SCAN on three strongly magnetic metals, the net moment's fall with pressure was within 12% of the measured one in two of them, but three times too small in YFe₂, and in 29 crystals whose d ln m/d ln V was 1 or more, another meta-GGA found no magnetic order in half, and typically differed by a factor of two in the rest."}, "notes": ["The remaining notes are on the crystal's structure and ground state.", "r²SCAN+U can choose the wrong magnetic order, or give one to a crystal that really has none.", "With a U, an order of the d orbitals can distort a crystal far more than it really does."], "caution": "The crystal's structure or ground state is in some doubt; see the notes after the results.", "structure": {"cell": {"a": 5.406, "b": 28.366, "c": 5.425}, "sites": [["La", "8c", 0, 0.066, 0], ["La", "8c", 0, 0.1989, 0.0137], ["Co", "4a", 0, 0, 0.5032], ["Co", "8c", 0, 0.1386, 0.5064], ["O", "8c", 0, 0.0665, 0.5028], ["O", "8c", 0, 0.2176, 0.5023], ["O", "8d", 0.2492, 0, 0.754], ["O", "16e", 0.2478, 0.1394, 0.759]], "relaxed_in": "r²SCAN+U (U = 2.3 eV on Co)", "starting_structure": "a calculated one from the Materials Project"}, "values": {"log_moment_slope_with_log_volume": 0.66, "hydrostatic_bulk_modulus_GPa": 174}, "ground_state": {"method": "r²SCAN+U", "program": "dft", "energy_above_hull_meV_per_atom": 24, "magnetic_order": "ferromagnetic"}, "notes_on_the_results": {"notes": ["With 2% less and more volume (steps of 0.02 in ln V), and the shape and atoms relaxed, in the same magnetic order, the pressure changes by +3.64 and −3.32 GPa, which is a bulk modulus of 174 GPa. Each 1% of volume changes a by 0.32%, b by 0.35% and c by 0.32%.", "The integral of the spin density's size, which is 0.35 μB per atom, changes by −1.37% when squeezed and by +1.27% when stretched, so d ln m/d ln V is 0.66. The net moment doesn't change.", "The remaining notes are on the crystal's structure and ground state.", "The crystal's relaxation began in space group I4/mmm with 17 atoms in the primitive cell, and didn't keep that symmetry.", "Another structure of this formula, one from the Materials Project in space group P2_1/c, lies 14 meV per atom below the crystal.", "The crystal comes out as a metal with its U, which suits insulators: a U favours moments, and an order of charges or orbitals that would open a gap can be missed."]}, "run_times": {"this_property": ["r²SCAN+U relaxation in a fixed cell, 7 runs (17 atoms, 486 k-points, spin-polarised): from 2.9 min (3 steps) to 12 min (6 steps) on 16 vCPUs (Intel Xeon), summing to 44 min."]}}